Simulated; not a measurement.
{"formula": "Sr2HfSnO6", "space_group": "Fm-3m", "property": "band gap under pressure", "method": {"name": "r²SCAN, from cells of slightly less and more volume with the shape and atoms relaxed, at 0 K", "program": "dft", "known_error": "In our tests of r²SCAN on nine mostly stiff crystals without moments, the gap's dE/d ln V was on average 1.0 eV from the measured one and its dE/dP 7 meV per GPa, though a soft crystal's error per GPa can be many times that."}, "notes": ["The slopes leave out spin–orbit coupling, which can change them.", "The remaining notes are on the crystal's structure and ground state.", "The gap in r²SCAN is typically 20 to 30% too narrow, by our tests."], "structure": {"cell": {"a": 8.175}, "sites": [["Sr", "8c", 0.25, 0.25, 0.25], ["Hf", "4a", 0, 0, 0], ["Sn", "4b", 0.5, 0.5, 0.5], ["O", "24e", 0.251, 0, 0]], "relaxed_in": "r²SCAN", "starting_structure": "a calculated one from the Alexandria database"}, "values": {"gap_slope_with_pressure_meV_per_GPa": 65.4, "gap_slope_with_log_volume_eV": -11.2, "least_direct_gap_slope_with_log_volume_eV": -11.2, "hydrostatic_bulk_modulus_GPa": 172}, "ground_state": {"method": "r²SCAN", "program": "dft", "energy_above_hull_meV_per_atom": 29, "band_gap_eV": 4.86, "band_gap_with_spin_orbit_eV": 4.86, "magnetic_order": "none"}, "notes_on_the_results": {"notes": ["With 2% less and more volume (steps of 0.02 in ln V), and the shape and atoms relaxed, the pressure changes by +3.59 and −3.28 GPa, which is a bulk modulus of 172 GPa.", "The r²SCAN gap changes by +225 meV when squeezed and by −224 meV when stretched, so dE/d ln V is −11.23 eV and dE/dP is 65.4 meV per GPa.", "The gap stays direct, so the least direct gap has nearly the same slope.", "The remaining notes are on the crystal's structure and ground state.", "The crystal lies 29 meV per atom above another structure of this formula, one from Alexandria in space group P2_1/c."]}, "run_times": {"this_property": ["r²SCAN relaxation in a fixed cell, 3 runs (10 atoms, 7×7×7 k-mesh): from 14 s (2 steps) to 15 s (3 steps) on 4 vCPUs (AMD EPYC), summing to 44 s.", "r²SCAN single point with band energies, 3 runs (10 atoms, 4×4×4 k-mesh, bands at 22 k-points): 6 to 7 s each on 4 vCPUs (AMD EPYC), summing to 19 s.", "Together these used 4.2 vCPU-minutes."]}}